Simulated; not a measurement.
{"formula": "Cs3RbZn2F9", "space_group": "P-3m1", "property": "Bader charges", "method": {"name": "r²SCAN, with Bader's analysis of the density", "program": "our DFT code", "known_error": "In our tests on over 100 crystals, our DFT code's and VASP's mean charges of an element differed by 0.01 e in the median, and by about 0.3 e at most, in perchlorates, where our DFT code's match a calculation with all the electrons."}, "notes": ["A Bader charge is not an oxidation state: in a salt it's usually smaller, and in an alloy it also counts how the atoms share the space.", "Our own script averages the atoms' charges, and gives any maximum of the density on a bond between two like atoms of a non-metal or metalloid to those atoms.", "Electrons between the atoms, as in an electride, count as an atom's unless the density has a maximum there.", "The remaining notes are on the crystal's structure and ground state.", "Without a U, r²SCAN can turn an insulating oxide or halide with moments into a metal.", "r²SCAN can give a metal moments that are too large, or that the real one lacks, and can choose the wrong order."], "caution": "The crystal's structure or ground state is in some doubt; see the notes after the results.", "values": {"mean_charges_e": {"Cs": 0.92, "Rb": 0.9, "Zn": 1.61, "F": -0.76}, "mean_basin_volumes_Å3": {"Cs": 32.0, "Rb": 22.1, "Zn": 8.3, "F": 14.4}}, "structure": {"cell": {"a": 6.213, "c": 7.902}, "sites": [["Cs", "1a", 0, 0, 0], ["Cs", "2d", "1/3", "2/3", 0.3331], ["Rb", "1b", 0, 0, 0.5], ["Zn", "2d", "1/3", "2/3", 0.8577], ["F", "3e", 0.5, 0, 0], ["F", "6i", 0.187, 0.813, 0.7151]], "relaxed_in": "r²SCAN", "starting_structure": "a calculated one from the Alexandria database"}, "ground_state": {"method": "r²SCAN", "program": "our DFT code", "energy_above_hull_meV_per_atom": 27, "magnetic_order": "ferromagnetic", "kind_of_order_is_decided_in_this_method": false}, "notes_on_the_results": {"notes": ["The remaining notes are on the crystal's structure and ground state.", "The magnetic order is undecided, since a rougher run with opposed spins, which are slight within the atomic spheres, ended near or below parallel spins and wasn't followed up.", "The ground state's Fermi level lies about 0.2 eV below a gap of about 5.7 eV, with 1 hole between them for every 15 atoms."]}, "run_times": {"this_property": ["Our DFT code, r²SCAN single point with Bader charges (15 atoms, 448 k-points, spin-polarised): 33 s on 16 vCPUs (Intel Xeon)."]}}